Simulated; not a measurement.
{"formula": "Sr3Si4", "space_group": "P4_2/mnm", "property": "elastic stiffness", "method": {"name": "r²SCAN, from the stresses under strains of about 1% with the atoms relaxed, at 0 K", "program": "dft", "known_error": "In our tests of r²SCAN on semiconductors and insulators without moments, the bulk modulus was typically 6% from the measured one (167 crystals), and the shear modulus 4%, mostly too high (57). The strained cells have tetrahedra with Blöchl's correction."}, "notes": ["The constants are the independent ones, in Voigt's notation, with x along a and y in the plane of a and b.", "The first three moduli are a polycrystal's, as Hill's means of Reuss's and Voigt's bounds, and they give the sound speeds and the Debye temperature. The hydrostatic bulk modulus is a single crystal's, in the limit of zero pressure. The minimum conductivity is Cahill's estimate of what vibrations alone would carry in the same solid fully disordered, at high temperature, and isn't the crystal's.", "An elastically stable crystal can still have unstable vibrations."], "caution": "The crystal's structure or ground state is in some doubt; see the notes after the results.", "values": {"bulk_modulus_GPa": 41.3, "shear_modulus_GPa": 26.2, "young_modulus_GPa": 64.9, "poisson_ratio": 0.24, "elastically_stable": true, "elastic_constants_GPa": {"C11": 67.0, "C12": 23.1, "C13": 30.8, "C33": 69.4, "C44": 33.3, "C66": 29.1}, "density_g_per_cm3": 3.28, "hydrostatic_bulk_modulus_GPa": 41.1, "bulk_modulus_bounds_GPa": [41.1, 41.4], "shear_modulus_bounds_GPa": [25.4, 27.1], "universal_anisotropy_index": 0.33, "bulk_over_shear_modulus": 1.57, "young_moduli_along_x_y_z_GPa": [51.7, 51.7, 48.3], "linear_compressibilities_along_x_y_z_per_TPa": [8.86, 8.86, 6.54], "longitudinal_sound_speed_km_per_s": 4.82, "transverse_sound_speed_km_per_s": 2.83, "mean_sound_speed_km_per_s": 3.13, "debye_temperature_K": 311, "minimum_lattice_thermal_conductivity_W_per_m_K": 0.65}, "structure": {"cell": {"a": 8.186, "c": 11.334}, "sites": [["Sr", "4d", 0, 0.5, 0.25], ["Sr", "4e", 0, 0, 0.1692], ["Sr", "4f", 0.3356, 0.3356, 0], ["Si", "8i", 0.092, 0.7001, 0], ["Si", "8j", 0.1999, 0.1999, 0.3494]], "relaxed_in": "r²SCAN", "starting_structure": "a guess, made by putting other elements into another crystal's structure, and relaxing or resizing it with learned potentials"}, "ground_state": {"method": "r²SCAN", "program": "dft", "energy_above_hull_meV_per_atom": 20, "magnetic_order": "none"}, "notes_on_the_results": {"notes": ["The remaining notes are on the crystal's structure and ground state.", "Another structure of this formula, one from Alexandria in space group Immm, lies 6 meV per atom below the crystal.", "In r²SCAN, a gap as narrow as this crystal's is often half the real one, or less."]}, "run_times": {"this_property": ["r²SCAN relaxation in a fixed cell for the elastic constants, 4 runs (28 atoms, 486 k-points): from 1.8 min to 2.2 min (both of those: 5 steps) on 16 vCPUs (Intel Xeon), summing to 8.1 min."]}}